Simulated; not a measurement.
{"formula": "NaYSiO4", "space_group": "Pnma", "property": "second-order optical susceptibility", "method": {"name": "the symmetry of the structure as r²SCAN relaxed it, within 0.03 Å", "program": "dft", "known_error": "It is exact for that structure, but the relaxation can lose a weak distortion, and can't find one that the starting structure's symmetry forbids."}, "notes": ["The remaining notes are on the crystal's structure and ground state.", "The gap in r²SCAN is typically 20 to 30% too narrow, by our tests."], "caution": "The crystal's structure or ground state is in some doubt; see the notes after the results.", "structure": {"cell": {"a": 11.157, "b": 6.413, "c": 5.125}, "sites": [["Na", "4a", 0, 0, 0], ["Y", "4c", 0.2197, 0.25, 0.499], ["Si", "4c", 0.401, 0.25, 0.9367], ["O", "4c", 0.038, 0.25, 0.6698], ["O", "4c", 0.388, 0.25, 0.2498], ["O", "8d", 0.1704, 0.552, 0.2971]], "relaxed_in": "r²SCAN", "starting_structure": "a measured one from the Crystallography Open Database"}, "values": {"powder_d_pm_per_V": 0.0, "largest_d_with_pump_and_harmonic_polarised_alike_pm_per_V": 0.0}, "ground_state": {"method": "r²SCAN", "program": "dft", "energy_above_hull_meV_per_atom": 0, "magnetic_order": "none"}, "notes_on_the_results": {"notes": ["It is zero, since the crystal has an inversion centre.", "The remaining notes are on the crystal's structure and ground state.", "The crystal's relaxation began in space group Pna2_1 with 28 atoms in the primitive cell, and ended within 0.03 Å of the higher symmetry of space group Pnma.", "Learned potentials relaxed some other structures of this formula and put them higher, and DFT didn't calculate them, so one may still be lower."]}}